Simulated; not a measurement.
{"material": "Al(001) on PdCoO₂(01−12) (delafossite structure)", "family": "metal films on ceramics with which they would react", "design": {"metal": "Al(001)", "substrate": "PdCoO2(01-12)"}, "interface": "Al(001) on PdCoO₂(01−12) (delafossite structure)", "metal_structure": "fcc", "model": "A clean film on a clean face, at 0 K. It is strained to a common cell with at least six of its atoms to a layer, and never to a smaller one or a multiple of that, even where the two lattices match, so it usually meets the face at many different sites. The work of adhesion is the work to part them, or twice the metal's surface energy if that is less. The contact angle follows from it by the Young–Dupré equation.", "method": "r²SCAN+rVV10 with PAW at 450 eV, in the DFT code. The learned potential PET-MAD searched for the face's reconstruction and the film's placing, and DFT relaxed the lowest that it found, with the ceramic's lower half held and the film's outer layers rigid. There is no dipole correction. Each material's crystal and surface energy, and an insulator's band edges, were calculated once beforehand, and aren't among this design's timed runs.", "check_against_measurements": {"summary": "This method failed its check. On 45 pairs that would react, changes in the work of adhesion were 1.3 J/m² from those of liquid drops, mostly read at second hand, where 0.45 was allowed and predicting none gives 0.94. Under half of the large changes had the right sign. The drops' works were divided by 0.78, for temperature. A real drop lies on the products of its reaction, while this film lies on the unreacted crystal. The angle was not scored, and the height and any barrier are unchecked.", "properties": {}}, "known_limit": "There is no Hubbard U, and no spin unless the metal is a magnet, so the oxide's metal ions at the cut face may be poorly described.", "work_of_adhesion_J_per_m2": 2.39, "work_to_part_J_per_m2": 2.67, "work_to_part_before_sides_relax_J_per_m2": 3.33, "work_to_part_by_PET_MAD_J_per_m2": 2.42, "given_back_as_sides_relax_J_per_m2": {"film": 0.21, "ceramic": 0.45}, "contact_angle_degrees": 0, "metal_surface_energy_J_per_m2": 1.2, "ceramic_surface_energy_mean_of_both_faces_J_per_m2": 1.72, "first_layer_above_highest_ceramic_atom_angstrom": 1.48, "first_layer_to_nearest_ceramic_atom": {"Al–O": {"least_angstrom": 1.8, "mean_angstrom": 2.37, "film_atoms": 9, "film_atoms_near_the_least": 4, "near_means_within_angstrom": 0.35}, "Al–Co": {"least_angstrom": 2.39, "mean_angstrom": 2.8, "film_atoms": 9, "film_atoms_near_the_least": 6, "near_means_within_angstrom": 0.35}, "Al–Pd": {"least_angstrom": 2.5, "mean_angstrom": 2.93, "film_atoms": 9, "film_atoms_near_the_least": 6, "near_means_within_angstrom": 0.35}}, "in_the_top_angstrom_of_a_cell_of_the_bare_face": "2 O, 1 Co and 1 Pd", "area_angstrom2": 69.0, "film_principal_strains": [0.0238, -0.0596], "angle_as_laid_between_film_shortest_in_plane_bond_and_face_shortest_repeat_degrees": 47.4, "k_mesh": [3, 3, 1], "crystals": ["PdCoO₂ is indexed in R-3m, with a = 2.814 Å, c = 17.721 Å, as DFT relaxed it. It started from the Materials Project's entry mp-18919, which PET-MAD relaxed first."], "structure_relaxed_by_PET_MAD": {"cell_angstrom": [[5.627, 6.126, 0.0], [-5.627, 6.126, 0.0], [0.0, 0.0, 26.991]], "elements": ["O", "O", "O", "O", "Co", "Co", "Co", "Co", "Pd", "Pd", "Pd", "Pd", "O", "O", "O", "O", "O", "O", "O", "O", "Co", "Co", "Co", "Co", "Pd", "Pd", "Pd", "Pd", "O", "O", "O", "O", "O", "O", "O", "O", "Co", "Co", "Co", "Co", "Pd", "Pd", "Pd", "Pd", "O", "O", "O", "O", "O", "O", "O", "O", "Co", "Co", "Co", "Co", "Pd", "Pd", "Pd", "Pd", "O", "O", "O", "O", "Al", "Al", "Al", "Al", "Al", "Al", "Al", "Al", "Al", "Al", "Al", "Al", "Al", "Al", "Al", "Al", "Al", "Al", "Al", "Al", "Al", "Al", "Al", "Al", "Al", "Al", "Al", "Al", "Al", "Al", "Al", "Al", "Al", "Al", "Al", "Al"], "positions_angstrom": [[2.814, 3.186, 5.5], [-0.0, 3.186, 5.5], [-0.0, 9.313, 5.5], [-2.814, 3.186, 5.5], [-1.407, 10.366, 6.032], [1.406, 4.24, 6.032], [1.406, 10.366, 6.032], [-1.407, 4.24, 6.032], [-2.814, 7.431, 6.061], [-0.001, 1.305, 6.061], [-0.001, 7.431, 6.061], [2.813, 7.431, 6.061], [2.813, 5.458, 6.496], [-0.0, 5.458, 6.496], [-0.0, 11.585, 6.496], [-2.814, 5.458, 6.496], [-1.407, 9.984, 7.834], [1.407, 3.857, 7.834], [1.407, 9.984, 7.834], [-1.407, 3.857, 7.834], [2.814, 5.002, 8.335], [-0.0, 5.002, 8.335], [-0.0, 11.128, 8.335], [-2.814, 5.002, 8.335], [-1.407, 8.062, 8.358], [1.406, 1.936, 8.358], [1.406, 8.062, 8.358], [-1.407, 1.936, 8.358], [-1.407, 6.143, 8.875], [-4.221, 6.143, 8.875], [1.407, 6.143, 8.875], [4.22, 6.143, 8.875], [2.81, 4.521, 10.175], [0.0, 4.52, 10.175], [0.001, 10.648, 10.174], [-2.809, 4.521, 10.175], [4.216, 5.661, 10.707], [1.398, 5.663, 10.72], [-4.217, 5.661, 10.707], [-1.4, 5.662, 10.72], [-2.809, 8.71, 10.693], [0.001, 2.582, 10.69], [0.001, 8.711, 10.701], [2.81, 8.71, 10.694], [-2.806, 6.802, 11.26], [-0.0, 0.672, 11.262], [-0.0, 6.806, 11.257], [2.806, 6.801, 11.26], [4.209, 5.14, 12.518], [1.377, 5.149, 12.56], [-4.206, 5.14, 12.518], [-1.374, 5.149, 12.561], [-2.809, 6.212, 13.14], [0.001, 0.065, 13.139], [-0.0, 6.261, 13.193], [2.81, 6.212, 13.14], [-1.424, 9.344, 13.115], [1.397, 3.17, 13.099], [1.425, 9.344, 13.116], [-1.396, 3.17, 13.101], [-1.439, 7.37, 13.79], [-4.226, 7.319, 13.767], [1.439, 7.369, 13.789], [4.227, 7.32, 13.766], [0.001, 5.795, 15.572], [2.495, 4.365, 14.991], [-1.704, 8.148, 15.399], [-2.494, 4.362, 14.997], [0.004, 3.065, 15.205], [-4.1, 6.489, 15.368], [1.699, 8.148, 15.4], [4.098, 6.492, 15.369], [-0.001, 10.344, 15.042], [-0.002, 8.149, 17.461], [1.99, 6.176, 17.376], [3.869, 4.17, 17.361], [-1.991, 6.179, 17.377], [-0.003, 4.193, 17.618], [1.883, 2.236, 17.313], [-3.874, 4.173, 17.363], [-1.89, 2.239, 17.313], [-0.004, 0.177, 17.554], [-0.002, 6.253, 19.497], [1.873, 4.211, 19.497], [-1.878, 8.295, 19.497], [-1.878, 4.211, 19.497], [-0.002, 2.169, 19.497], [-3.754, 6.253, 19.497], [1.873, 8.295, 19.497], [3.749, 6.253, 19.497], [-0.002, 10.338, 19.497], [-0.002, 8.295, 21.492], [1.873, 6.253, 21.492], [3.749, 4.211, 21.492], [-1.878, 6.253, 21.492], [-0.002, 4.211, 21.492], [1.873, 2.169, 21.492], [-3.754, 4.211, 21.492], [-1.878, 2.169, 21.492], [-0.002, 0.127, 21.492]]}, "structure_relaxed_by_DFT": {"cell_angstrom": [[5.627, 6.126, 0.0], [-5.627, 6.126, 0.0], [0.0, 0.0, 26.991]], "elements": ["O", "O", "O", "O", "Co", "Co", "Co", "Co", "Pd", "Pd", "Pd", "Pd", "O", "O", "O", "O", "O", "O", "O", "O", "Co", "Co", "Co", "Co", "Pd", "Pd", "Pd", "Pd", "O", "O", "O", "O", "O", "O", "O", "O", "Co", "Co", "Co", "Co", "Pd", "Pd", "Pd", "Pd", "O", "O", "O", "O", "O", "O", "O", "O", "Co", "Co", "Co", "Co", "Pd", "Pd", "Pd", "Pd", "O", "O", "O", "O", "Al", "Al", "Al", "Al", "Al", "Al", "Al", "Al", "Al", "Al", "Al", "Al", "Al", "Al", "Al", "Al", "Al", "Al", "Al", "Al", "Al", "Al", "Al", "Al", "Al", "Al", "Al", "Al", "Al", "Al", "Al", "Al", "Al", "Al", "Al", "Al"], "positions_angstrom": [[2.814, 3.186, 5.5], [-0.0, 3.186, 5.5], [-0.0, 9.313, 5.5], [-2.814, 3.186, 5.5], [-1.407, 10.366, 6.032], [1.406, 4.24, 6.032], [1.406, 10.366, 6.032], [-1.407, 4.24, 6.032], [-2.814, 7.431, 6.061], [-0.001, 1.305, 6.061], [-0.001, 7.431, 6.061], [2.813, 7.431, 6.061], [2.813, 5.458, 6.496], [-0.0, 5.458, 6.496], [-0.0, 11.585, 6.496], [-2.814, 5.458, 6.496], [-1.407, 9.984, 7.834], [1.407, 3.857, 7.834], [1.407, 9.984, 7.834], [-1.407, 3.857, 7.834], [2.814, 5.002, 8.335], [-0.0, 5.002, 8.335], [-0.0, 11.128, 8.335], [-2.814, 5.002, 8.335], [-1.407, 8.062, 8.358], [1.406, 1.936, 8.358], [1.406, 8.062, 8.358], [-1.407, 1.936, 8.358], [-1.407, 6.143, 8.875], [-4.221, 6.143, 8.875], [1.407, 6.143, 8.875], [4.22, 6.143, 8.875], [2.809, 4.509, 10.169], [-0.0, 4.507, 10.169], [-0.001, 10.637, 10.166], [-2.81, 4.508, 10.169], [4.216, 5.654, 10.7], [1.4, 5.653, 10.712], [-4.217, 5.654, 10.7], [-1.401, 5.653, 10.712], [-2.814, 8.691, 10.677], [-0.001, 2.564, 10.682], [-0.001, 8.694, 10.673], [2.813, 8.691, 10.677], [-2.808, 6.788, 11.241], [-0.001, 0.658, 11.248], [-0.001, 6.794, 11.234], [2.807, 6.788, 11.241], [4.208, 5.111, 12.49], [1.378, 5.115, 12.532], [-4.21, 5.111, 12.49], [-1.381, 5.115, 12.532], [-2.81, 6.16, 13.159], [-0.001, 0.018, 13.148], [-0.001, 6.217, 13.183], [2.808, 6.16, 13.159], [-1.42, 9.306, 13.037], [1.398, 3.136, 13.07], [1.418, 9.306, 13.037], [-1.401, 3.136, 13.071], [-1.441, 7.357, 13.737], [-4.23, 7.291, 13.736], [1.438, 7.357, 13.737], [4.228, 7.291, 13.736], [-0.001, 5.82, 15.542], [2.465, 4.37, 14.967], [-1.689, 8.159, 15.328], [-2.467, 4.37, 14.967], [-0.001, 3.068, 15.175], [-4.084, 6.473, 15.335], [1.687, 8.159, 15.328], [4.082, 6.473, 15.335], [-0.001, 10.35, 14.995], [-0.001, 8.182, 17.376], [1.984, 6.2, 17.317], [3.911, 4.229, 17.274], [-1.986, 6.2, 17.317], [-0.0, 4.211, 17.554], [1.917, 2.295, 17.204], [-3.913, 4.229, 17.274], [-1.919, 2.296, 17.204], [-0.001, 0.254, 17.476], [-0.0, 6.256, 19.444], [1.875, 4.214, 19.444], [-1.876, 8.298, 19.444], [-1.876, 4.214, 19.444], [-0.0, 2.172, 19.444], [-3.752, 6.256, 19.444], [1.875, 8.298, 19.444], [3.751, 6.256, 19.444], [-0.0, 10.341, 19.444], [-0.0, 8.299, 21.439], [1.875, 6.256, 21.439], [3.751, 4.214, 21.439], [-1.876, 6.256, 21.439], [-0.0, 4.214, 21.439], [1.875, 2.172, 21.439], [-3.752, 4.214, 21.439], [-1.876, 2.172, 21.439], [-0.0, 0.13, 21.439]]}, "work_of_adhesion_is_capped": "The calculated work to part is larger than the metal's own work of cohesion, so the work of adhesion is the latter. The work to part is the interface's, and a margin of under about 0.1 J/m² doesn't settle which would break first.", "notes_on_the_results": {"warnings": ["By PET-MAD's energies of known phases, these two would react, by 1.32 eV an atom. This is their contact before any new phase has grown."]}, "run_times": ["search of a film's placings with PET-MAD (100 atoms): 50 s on 16 vCPUs (AMD EPYC).", "r²SCAN+rVV10 relaxation of a slab, 5 runs (36 to 100 atoms): 36 to 605 s each on 16 vCPUs (Intel Xeon)."]}